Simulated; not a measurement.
{"formula": "Y3Se2", "space_group": "P-3m1", "property": "band gap", "method": {"name": "HSE06, without phonons or spin–orbit coupling", "program": "dft", "known_error": "In our tests HSE06 left no gap in two magnets that are measured to have one of about 1 eV or more."}, "notes": ["The calculation keeps the crystal's symmetry, so it could miss a gap that needs orbitals or charges to order, or atoms to pair."], "caution": "Some of these results are doubtful; see the notes after them.", "structure": {"cell": {"a": 3.906, "c": 9.922}, "sites": [["Y", "1a", 0, 0, 0], ["Y", "2d", "1/3", "2/3", 0.3579], ["Se", "2d", "1/3", "2/3", 0.8252]], "relaxed_in": "r²SCAN+rVV10", "starting_structure": "a calculated one from the Alexandria database"}, "values": {"band_gap_eV": 0.0, "sizes_of_the_largest_moments_within_atomic_spheres_μB": {"Y": 0.1}}, "ground_state": {"method": "r²SCAN+rVV10", "program": "dft", "energy_above_hull_meV_per_atom": 39, "band_gap_eV": 0.0, "magnetic_order": "ferromagnetic", "kind_of_order_is_decided_in_this_method": false}, "notes_on_the_results": {"notes": ["Neither spin has a gap at the Fermi level in HSE06.", "HSE06's run for the gap ends with other moments than the ground state's: the net moment per formula unit goes from 0.89 to 0.45 μB.", "The remaining notes are on the crystal's structure and ground state.", "The crystal lies 39 meV per atom above another structure of this formula, one from Alexandria in space group R-3m.", "The magnetic order is undecided, since the lowest states are too close to rank with confidence. DFT often gives a metal weak moments that the real one lacks, so this one's may not be real."]}, "run_times": {"this_property": ["HSE06 single point with band energies (5 atoms, 144 k-points, bands at 6 k-points, spin-polarised): 46 s on 16 vCPUs (AMD EPYC)."]}}